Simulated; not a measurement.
{"formula": "La12ScCo7", "space_group": "R-3", "property": "electric field gradients and quadrupole couplings", "method": {"name": "r²SCAN", "program": "dft", "known_error": "In our tests on 74 crystals, 83 quadrupole couplings of various elements lay typically 10% from the measured ones, and within 25% four times in five, though small ones can be far off."}, "notes": ["The gradients are for atoms at rest. Vzz is the tensor's principal value of largest size. A coupling is the size of eQVzz/h, for the isotope's tabulated quadrupole moment Q (Stone, IAEA, INDC(NDS)-0833, 2021). A site's number counts its element's sites in the structure's order.", "The remaining notes are on the crystal's structure and ground state.", "r²SCAN puts the magnetic metals Cr, Fe and Co too low in energy beside many of their compounds, so one that has been made can seem unstable, most of all where that element is among its competing phases."], "caution": "Some of these results are doubtful; see the notes after them.", "structure": {"cell": {"a": 14.67, "c": 9.005}, "sites": [["La", "18f", -0.007, 0.4284, 0.3371], ["La", "18f", 0.0497, 0.1644, 0.2964], ["Sc", "3a", 0, 0, 0], ["Co", "3b", 0, 0, 0.5], ["Co", "18f", 0.0513, 0.1839, 0.9036]], "relaxed_in": "r²SCAN", "starting_structure": "a calculated one from the Alexandria database"}, "values": {"sites": {"La1": {"Vzz_1e21_V_per_m2": 6.53, "asymmetry": 0.55, "isotope": "139La", "quadrupole_coupling_size_MHz": 32.5, "highest_NQR_line_MHz": 6.75}, "La2": {"Vzz_1e21_V_per_m2": -5.62, "asymmetry": 0.28, "isotope": "139La", "quadrupole_coupling_size_MHz": 28.0, "highest_NQR_line_MHz": 5.95}, "Sc": {"Vzz_1e21_V_per_m2": 3.77, "asymmetry": 0.0, "Vzz_axis": "along c", "isotope": "45Sc", "quadrupole_coupling_size_MHz": 20.1, "highest_NQR_line_MHz": 4.3}, "Co1": {"Vzz_1e21_V_per_m2": 3.55, "asymmetry": 0.0, "isotope": "59Co", "quadrupole_coupling_size_MHz": 36.0, "highest_NQR_line_MHz": 7.72}, "Co2": {"Vzz_1e21_V_per_m2": -5.25, "asymmetry": 0.91, "isotope": "59Co", "quadrupole_coupling_size_MHz": 53.3, "highest_NQR_line_MHz": 10.4}}}, "ground_state": {"method": "r²SCAN", "program": "dft", "energy_above_hull_meV_per_atom": 122, "magnetic_order": "none"}, "notes_on_the_results": {"notes": ["At La1, La2, Co1 and Co2, a coarser mesh of k-points may change the gradient by up to a quarter, or by 0.04 × 10²¹ V/m² where it is small.", "Where the asymmetry is near 1, Vzz's sign and axis say little."]}, "run_times": {"this_property": ["r²SCAN single point with electric field gradients, 2 runs (20 atoms): 45 s (200 k-points) and 60 s (7×7×7 k-mesh) on 16 vCPUs (Intel Xeon)."]}}